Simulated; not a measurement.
{"formula": "Ba2Ga3Bi2", "space_group": "C2/m", "property": "plasma frequency and Fermi velocity", "method": {"name": "r²SCAN+rVV10", "program": "The DFT code and BoltzTraP2 26.3.1", "known_error": "In our tests on 28 metals, its plasma frequencies missed the measured ones by 13% in the median and were mostly too high, most of all in the magnets Fe and FeSn, at 1.7 and 2.6 times the measured."}, "notes": ["BoltzTraP2 interpolated the bands from 704 irreducible k-points. The sums over the Fermi surface are at 300 K, without spin–orbit coupling. The plasma frequency is Drude's, unscreened. All electrons are taken to have one mean free path λ, which isn't calculated. Correlations that make electrons heavier are left out."], "values": {"plasma_frequency_eV": 3.54, "rms_fermi_velocity_1e5_m_per_s": 6.87, "resistivity_times_mean_free_path_1e-16_ohm_m2": 28.4, "lowest_plasma_frequency_eV": 1.79, "highest_plasma_frequency_eV": 4.2, "resistivity_times_mean_free_path_along_best_axis_1e-16_ohm_m2": 19.5, "resistivity_times_mean_free_path_along_worst_axis_1e-16_ohm_m2": 91.1}, "structure": {"cell": {"a": 12.985, "b": 4.718, "c": 7.115, "beta": 93.03}, "sites": [["Ba", "4i", 0.3539, 0, 0.2821], ["Ga", "2a", 0, 0, 0], ["Ga", "4i", 0.0507, 0, 0.3516], ["Bi", "4i", 0.3564, 0, 0.7866]], "relaxed_in": "r²SCAN+rVV10", "starting_structure": "a calculated one from the Alexandria database"}, "ground_state": {"method": "r²SCAN+rVV10", "program": "dft", "energy_above_hull_meV_per_atom": 88, "magnetic_order": "none"}, "notes_on_the_results": {"notes": ["The plasma frequency is 4.20 eV along b, 4.08 at 2° from c and 1.79 at 2° from the normal to the bc plane, with a root mean square of 3.54. On their own k-mesh, these sums have 0.32 states per eV and atom at the Fermi level.", "The resistivity times λ is 19.5 × 10⁻¹⁶ Ω m² along b, 22.9 at 3° from c and 91.1 at 3° from the normal to the bc plane, with a harmonic mean of 28.4."]}, "run_times": {"this_property": ["r²SCAN+rVV10 single point with band energies, 5 runs (7 atoms, 225 k-points): from 11 s (bands at 102 k-points) to 21 s (bands at 704 k-points) on 16 vCPUs (AMD EPYC), summing to 70 s.", "BoltzTraP2, band interpolation and Boltzmann transport, 3 runs (7 atoms): from 3 s (2 bands, 102 irreducible k-points) to 5 s (4 bands, 704 irreducible k-points) on 4 vCPUs (Intel Xeon), summing to 12 s.", "Together these used 19 vCPU-minutes."]}}